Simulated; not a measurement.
{"formula": "Sc2O3", "space_group": "Ia-3", "property": "a dopant's or impurity's charge states, levels and formation energy", "of": {"defect": "Na on Sc's site", "site": ["Sc", "8a", 0, 0, 0]}, "series": ["Guests on Sc's site in Sc2O3 (Ia-3)", "Na on Sc's site in different crystals"], "results": {"r²SCAN": {"method": {"name": "r²SCAN supercell at one k-point, searched from several starting structures in PBEsol, corrected for its size, and set against HSE06's band edges, with the energies of the states that are stable or nearly so from a larger supercell of 160 atoms", "program": "VASP 6.6.1 for the supercells and the alignment of the band edges, and our DFT code for the host's permittivities, gap in HSE06 and competing phases, with our own scripts for the search, the relaxations and the size correction", "known_error": "As it's run here, against 16 measured levels of s and p elements on a site (12 in Si or Ge), this method was 0.09 eV off on average, or 7% of the gap (34% at worst), where guessing mid-gap is 31% off. That passed our mark. It gave no value for 2 more. The tests of the method as it's run here weren't blind: the calculation, and our rules for which values count, were refined after results on those cases had been seen, though nothing was fitted to them. Localised holes have come out as much as 0.8 eV too deep, which for Zn in Ga₂O₃ was 108% of the measured depth. Formation energies were checked only for 8 interstitial 3d metals in Si, and were 0.43 eV (16%) from measured ones on average, and mostly too low.", "formation_energies": "They are VASP's, all raised by 0.06 eV, which is our DFT code's difference from it on single points at a charge of −2, each with its own elements. That is because VASP's PAW files here are lighter."}, "values": {"host_band_gap_in_HSE06_eV": 5.69, "stable_charges": [2, 0, -1, -2], "further_charges_may_be_stable": true, "transition_levels": [{"charges": "+2/0", "above_valence_band_eV": 0.51, "below_conduction_band_eV": 5.18}, {"charges": "0/-1", "above_valence_band_eV": null, "below_conduction_band_eV": null}, {"charges": "-1/-2", "rests_on": "the carrier's orbital in the distorted cell without it, which avoids self-interaction", "above_valence_band_eV": 1.28, "below_conduction_band_eV": 4.41, "kind": "hole localised at the defect"}], "formation_energy_with_fermi_level_at_valence_band_top_eV": {"+2": 2.97, "+1": 3.56, "0": 4.0, "-1": 4.73, "-2": 6.01}, "formation_energy_with_fermi_level_in_mid_gap_eV": 0.32, "growth_for_these_energies": {"favours_the_defect": "most", "chemical_potentials_from_elements_at_0_K_eV": {"Na": -2.26, "Sc": -8.01}, "in_equilibrium_with": ["O₂ gas at 1000 K and 1 bar", "solid NaScO₂ from the Materials Project"]}, "unpaired_electrons": {"+2": 2, "0": 0, "-1": 1, "-2": 0}, "capture_of_a_carrier": {"charge_before": -1, "captures": "electron", "zero_phonon_line_eV": 4.41, "relaxation_energy_eV": 1.14, "mean_phonon_energy_meV": 60, "huang_rhys_factor": 19.1, "classical_barrier_to_nonradiative_capture_eV": 2.36, "emission_peak_if_radiative_eV": 3.28, "emission_width_at_300_K_eV": 0.68}}, "bader_charges": {"method": "Bader's partition of r²SCAN's density in our DFT code, on VASP's structures and spins, in units of e. They are usually much smaller than formal charges.", "by_the_cell's_charge": {"+2": {"guest": 0.86, "atom_that_it_replaces": 2.1, "nearest_neighbours": [{"element": "O", "count": 6, "mean_charge": -1.0, "in_the_perfect_crystal": -1.4}]}, "0": {"guest": 0.87, "atom_that_it_replaces": 2.1, "nearest_neighbours": [{"element": "O", "count": 6, "mean_charge": -1.27, "in_the_perfect_crystal": -1.4}]}, "−2": {"guest": 0.86, "atom_that_it_replaces": 2.1, "nearest_neighbours": [{"element": "O", "count": 6, "mean_charge": -1.38, "in_the_perfect_crystal": -1.4}]}}}, "second_code": {"method": "Our DFT code repeated the stable states in r²SCAN as single points on VASP's structures and spins, with its own PAW files and its own energies of the elements. It then searched each for a lower electronic state, with the spin free and the atoms held. The structures, the band edges, any change in a larger supercell and any hydrogen-like estimate are taken from the first calculation, so those aren't checked. For a localised carrier only the closed shell at its structure was repeated, since its energy is taken from that.", "levels_above_valence_band": {"(+2/0)": {"VASP_eV": 0.51, "dft_eV": 0.55, "difference_as_percent_of_the_gap": 0.6}, "(−1/−2)": {"VASP_eV": 1.28, "dft_eV": 1.28, "difference_as_percent_of_the_gap": 0.1}}, "formation_energy_from_the_elements_in_mid_gap": {"VASP_eV": 6.0, "dft_eV": 6.06, "difference_as_percent": 1.0}, "search_by_charge": {"+2": "It found no state more than 0.05 eV lower.", "0": "It found no state more than 0.05 eV lower.", "−2": "It found no state more than 0.05 eV lower."}}}, "HSE06": {"method": {"name": "HSE06 supercell at one k-point, with the atoms relaxed from where r²SCAN left them after a search in PBEsol, and also from where the other hybrid did, and corrected for its size, with r²SCAN's changes of energy in a larger supercell of 160 atoms", "program": "Our DFT code, after the semilocal runs in VASP 6.6.1, with our own scripts for the search, the relaxations and the size correction", "known_error": "As it's run here, against 18 measured levels of s and p elements on a site (13 in Si or Ge), this method was 0.08 eV off on average, or 9% of the gap (36% at worst), and mostly too high, where guessing mid-gap is 32% off. That passed our mark. The tests of the method as it's run here weren't blind: the calculation, and our rules for which values count, were refined after results on those cases had been seen, though nothing was fitted to them. It usually binds a localised hole less deeply than the study in r²SCAN does."}, "values": {"host_band_gap_eV": 5.71, "stable_charges": [2, 1, 0, -2], "further_charges_may_be_stable": true, "transition_levels": [{"charges": "+2/+1", "above_valence_band_eV": 0.59, "below_conduction_band_eV": 5.12}, {"charges": "+1/0", "above_valence_band_eV": 0.61, "below_conduction_band_eV": 5.1}, {"charges": "0/-2", "above_valence_band_eV": 1.2, "below_conduction_band_eV": 4.51}]}}, "DD-RSH-CAM": {"method": {"name": "DD-RSH-CAM supercell at one k-point, with the atoms relaxed from where r²SCAN left them after a search in PBEsol, and also from where the other hybrid did, and corrected for its size, with r²SCAN's changes of energy in a larger supercell of 160 atoms", "program": "Our DFT code, after the semilocal runs in VASP 6.6.1, with our own scripts for the search, the relaxations and the size correction", "known_error": "As it's run here, against 16 measured levels of s and p elements on a site (13 in Si or Ge), this method was 0.10 eV off on average, or 10% of the gap (42% at worst), and mostly too high, where guessing mid-gap is 31% off. That passed our mark. It gave no value for 2 more. The tests of the method as it's run here weren't blind: the calculation, and our rules for which values count, were refined after results on those cases had been seen, though nothing was fitted to them. Localised holes have come out over 1 eV too deep, which for Li in MgO is over 150% of the measured depth."}, "values": {"host_band_gap_eV": 7.28, "stable_charges": [2, 0, -1, -2], "further_charges_may_be_stable": true, "transition_levels": [{"charges": "+2/0", "above_valence_band_eV": 1.63, "below_conduction_band_eV": 5.65}, {"charges": "0/-1", "above_valence_band_eV": 2.05, "below_conduction_band_eV": 5.22}, {"charges": "-1/-2", "above_valence_band_eV": 2.12, "below_conduction_band_eV": 5.16}], "capture_of_a_carrier": {"charge_before": -1, "captures": "electron", "zero_phonon_line_eV": 5.16, "relaxation_energy_eV": 1.51, "mean_phonon_energy_meV": 59, "huang_rhys_factor": 25.6, "classical_barrier_to_nonradiative_capture_eV": 2.21, "emission_peak_if_radiative_eV": 3.65, "emission_width_at_300_K_eV": 0.78}}}}, "formation_energy_from_the_elements_in_mid_gap": {"about": "The guest comes from its element at 0 K, and any atom that it replaces returns to its own, so no compound limits their chemical potentials. The Fermi level is in the middle of HSE06's gap, and each method has its own lowest charge there. The elements have r²SCAN's structures and magnetic orders in each method, but for weak moments and moves worth under 0.05 eV, and any change that r²SCAN found in a larger supercell is added in each. Unless it's noted otherwise, the r²SCAN and rev-vdW-DF2 values are VASP's, shifted by our DFT code's difference from it on single points in r²SCAN. The HSE06 value comes from the same code and supercells as its levels, with no dispersion forces. The rev-vdW-DF2 value comes from single points in VASP on r²SCAN's structures and spins, at each charge within 0.5 eV of the lowest in r²SCAN. HSE06's and rev-vdW-DF2's formation energies haven't been checked against measurements. HSE06's value rests on elemental Sc, and a hybrid is poorly suited to a metal with partly filled d bands.", "r²SCAN": {"program": "VASP, shifted towards our DFT code", "charge": -2, "energy_eV": 6.06}, "HSE06": {"program": "our DFT code", "charge": -2, "energy_eV": 6.41, "by_charge_with_fermi_level_at_valence_band_top_eV": {"+2": 8.51, "+1": 9.1, "0": 9.71, "−2": 12.12}}, "rev-vdW-DF2": {"program": "VASP, shifted towards our DFT code", "charge": -2, "energy_eV": 5.64}, "agreement": {"on_the_sign": "they agree", "spread_eV": 0.77, "spread_as_percent_of_the_mean_size": 13}}, "explaining_quantities": {"about": "These are for the first supercell, and the charges that came out stable, except those whose energy is only an estimate. Each functional relaxes from the last one's structure, and stops once it's predicted to gain under 8 meV more (16 in r²SCAN, after its first step), so distances may be a few hundredths of an Å off its own minimum, or still the last one's. One k-point can split bonds that should be equal, by as much as 6% for a soft centre in a narrow gap, and so a splitting of that size doesn't show a real distortion. A guest's move off its site may be false too. Orbitals are Kohn–Sham ones at the supercell's one k-point, which misses the band edges, and count from that functional's own valence-band top with no correction for the cell's charge, so they aren't transition levels. The nearest atoms needn't all be bonded.", "host_band_edges_on_r²SCAN's_structure_with_the_mean_potentials_aligned": {"r²SCAN": {"valence_band_top_eV": 0.0, "conduction_band_bottom_eV": 4.45}, "HSE06": {"valence_band_top_eV": -0.68, "conduction_band_bottom_eV": 5.02}}, "host_static_permittivity_in_r²SCAN_principal_values": [15.6, 15.6, 15.6], "r²SCAN": {"moments_and_shares": "within VASP's atomic spheres", "nearest_atoms_of_the_replaced_atom_Å": {"O": [2.12, 2.12, 2.12, 2.12, 2.12, 2.12]}, "by_charge": {"+2": {"nearest_atoms_Å": {"O": [2.13, 2.14, 2.23, 2.24, 2.37, 2.59]}, "guest_off_its_site_Å": 0.66, "largest_move_of_a_host_atom_Å": 1.32, "the_cell's_moment_μB": 2, "moment_on_the_guest_μB": 0.0, "highest_filled_orbital": {"eV": -0.05, "percent_on_the_guest": 0}, "lowest_empty_orbital": {"eV": 0.62, "percent_on_the_guest": 0}}, "0": {"no_atom_moved_in_this_functional": true, "nearest_atoms_Å": {"O": [2.28, 2.29, 2.29, 2.31, 2.33, 2.43]}, "guest_off_its_site_Å": 0.05, "largest_move_of_a_host_atom_Å": 0.77, "the_cell's_moment_μB": 0, "highest_filled_orbital": {"eV": 0.09, "percent_on_the_guest": 0}, "lowest_empty_orbital": {"eV": 3.57, "percent_on_the_guest": 0}}, "-1": {"nearest_atoms_Å": {"O": [2.27, 2.27, 2.28, 2.3, 2.31, 2.38]}, "guest_off_its_site_Å": 0.05, "largest_move_of_a_host_atom_Å": 0.25, "percent_of_the_trapped_carrier_on_the_guest": 0}, "-2": {"no_atom_moved_in_this_functional": true, "nearest_atoms_Å": {"O": [2.29, 2.29, 2.29, 2.31, 2.31, 2.31]}, "guest_off_its_site_Å": 0.01, "largest_move_of_a_host_atom_Å": 0.2, "the_cell's_moment_μB": 0, "highest_filled_orbital": {"eV": 0.11, "percent_on_the_guest": 0}, "lowest_empty_orbital": {"eV": 4.73, "percent_on_the_guest": 0}}}}, "HSE06": {"moments_and_shares": "Hirshfeld's and Voronoi's, in our DFT code", "nearest_atoms_of_the_replaced_atom_Å": {"O": [2.12, 2.12, 2.12, 2.12, 2.12, 2.12]}, "by_charge": {"+4": {"is_settled": false, "nearest_atoms_Å": {"O": [2.1, 2.11, 2.14, 2.45, 2.48, 2.6]}, "guest_off_its_site_Å": 0.88, "largest_move_of_a_host_atom_Å": 1.47, "the_cell's_moment_μB": 0, "highest_filled_orbital": {"eV": -0.08, "percent_on_the_guest": 0}, "lowest_empty_orbital": {"eV": 4.8, "percent_on_the_guest": 1}}, "+2": {"nearest_atoms_Å": {"O": [2.14, 2.15, 2.23, 2.27, 2.41, 2.65]}, "guest_off_its_site_Å": 0.71, "largest_move_of_a_host_atom_Å": 1.34, "the_cell's_moment_μB": 2, "moment_on_the_guest_μB": 0.01, "highest_filled_orbital": {"eV": -0.06, "percent_on_the_guest": 0}, "lowest_empty_orbital": {"eV": 1.99, "percent_on_the_guest": 0}}, "+1": {"nearest_atoms_Å": {"O": [2.14, 2.14, 2.23, 2.27, 2.38, 2.54]}, "guest_off_its_site_Å": 0.62, "largest_move_of_a_host_atom_Å": 1.37, "the_cell's_moment_μB": 1, "moment_on_the_guest_μB": 0.01, "highest_filled_orbital": {"eV": 0.04, "percent_on_the_guest": 0}, "lowest_empty_orbital": {"eV": 2.41, "percent_on_the_guest": 1}}, "0": {"nearest_atoms_Å": {"O": [2.3, 2.31, 2.31, 2.33, 2.35, 2.45]}, "guest_off_its_site_Å": 0.05, "largest_move_of_a_host_atom_Å": 0.79, "the_cell's_moment_μB": 0, "highest_filled_orbital": {"eV": 0.08, "percent_on_the_guest": 0}, "lowest_empty_orbital": {"eV": 5.32, "percent_on_the_guest": 1}}, "-2": {"nearest_atoms_Å": {"O": [2.31, 2.31, 2.31, 2.32, 2.32, 2.32]}, "guest_off_its_site_Å": 0.01, "the_cell's_moment_μB": 0, "highest_filled_orbital": {"eV": 0.07, "percent_on_the_guest": 0}, "lowest_empty_orbital": {"eV": 5.99, "percent_on_the_guest": 0}}}}, "DD-RSH-CAM": {"moments_and_shares": "Hirshfeld's and Voronoi's, in our DFT code", "nearest_atoms_of_the_replaced_atom_Å": {"O": [2.12, 2.12, 2.12, 2.12, 2.12, 2.12]}, "by_charge": {"+4": {"is_settled": false, "nearest_atoms_Å": {"O": [2.1, 2.1, 2.11, 2.3, 2.45, 2.54]}, "guest_off_its_site_Å": 0.77, "largest_move_of_a_host_atom_Å": 1.39, "the_cell's_moment_μB": 0, "highest_filled_orbital": {"eV": -0.11, "percent_on_the_guest": 0}, "lowest_empty_orbital": {"eV": 6.35, "percent_on_the_guest": 1}}, "+2": {"nearest_atoms_Å": {"O": [2.14, 2.15, 2.21, 2.26, 2.41, 2.68]}, "guest_off_its_site_Å": 0.72, "largest_move_of_a_host_atom_Å": 1.37, "the_cell's_moment_μB": 2, "moment_on_the_guest_μB": 0.01, "highest_filled_orbital": {"eV": -0.05, "percent_on_the_guest": 0}, "lowest_empty_orbital": {"eV": 4.01, "percent_on_the_guest": 1}}, "0": {"nearest_atoms_Å": {"O": [2.3, 2.31, 2.32, 2.33, 2.35, 2.47]}, "guest_off_its_site_Å": 0.05, "largest_move_of_a_host_atom_Å": 0.83, "the_cell's_moment_μB": 0, "highest_filled_orbital": {"eV": 0.11, "percent_on_the_guest": 0}, "lowest_empty_orbital": {"eV": 6.97, "percent_on_the_guest": 1}}, "-1": {"nearest_atoms_Å": {"O": [2.27, 2.3, 2.31, 2.33, 2.34, 2.43]}, "guest_off_its_site_Å": 0.1, "largest_move_of_a_host_atom_Å": 0.28, "the_cell's_moment_μB": 1, "moment_on_the_guest_μB": 0.01, "highest_filled_orbital": {"eV": 0.08, "percent_on_the_guest": 0}, "lowest_empty_orbital": {"eV": 3.87, "percent_on_the_guest": 2}}, "-2": {"nearest_atoms_Å": {"O": [2.32, 2.32, 2.32, 2.33, 2.33, 2.33]}, "guest_off_its_site_Å": 0.0, "largest_move_of_a_host_atom_Å": 0.22, "the_cell's_moment_μB": 0, "highest_filled_orbital": {"eV": 0.13, "percent_on_the_guest": 0}, "lowest_empty_orbital": {"eV": 7.57, "percent_on_the_guest": 0}}}}}, "structure": {"host": {"relaxed_in": "r²SCAN", "relaxed_by": "our DFT code", "cell": {"a": 9.834}, "sites": [["Sc", "8a", 0, 0, 0], ["Sc", "24d", 0.2859, 0, 0.25], ["O", "48e", 0.0955, 0.1415, 0.6312]], "starting_structure": "a measured one from the Crystallography Open Database"}, "defect_in_r²SCAN": {"supercell_vectors_Å": [[0.0, 0.0, -9.834], [0.0, 9.834, 0.0], [9.834, 0.0, 0.0]], "the_16_nearest_atoms_from_the_guest_by_charge_Å": {"+2": [["O", 1.09, -1.51, 1.02], ["O", -1.5, 1.19, 0.96], ["O", 1.22, 1.06, -1.53], ["O", -0.44, -0.98, -1.97], ["O", -1.27, 0.07, -2.0], ["O", -1.88, -1.65, 0.68], ["Sc", -0.38, 2.11, 2.4], ["O", 0.92, 0.55, 3.03], ["Sc", 2.47, -0.39, 2.04], ["O", 0.6, 3.11, 0.86], ["Sc", -2.54, -0.25, 2.08], ["Sc", 2.15, 2.46, -0.43], ["O", 3.15, 0.91, 0.51], ["Sc", -0.27, -2.88, 1.67], ["Sc", -0.19, 2.17, -2.57], ["Sc", -2.88, 1.82, -0.32]], "0": [["O", 1.07, -1.51, -1.33], ["O", 1.49, 1.36, -1.08], ["O", -1.52, -1.3, 1.11], ["O", -1.4, 1.11, -1.46], ["O", 1.35, -1.1, 1.55], ["O", -0.62, 2.07, 1.12], ["Sc", 2.09, -0.02, -2.41], ["Sc", 2.42, -2.1, 0.05], ["Sc", -0.02, 2.46, -2.1], ["Sc", -0.04, -2.43, 2.15], ["O", 0.48, 3.11, 1.09], ["Sc", -2.53, 2.22, -0.1], ["Sc", -2.22, -0.1, 2.56], ["Sc", 0.0, -2.41, -2.76], ["Sc", 2.48, 2.74, -0.09], ["Sc", -2.82, 0.05, -2.42]], "-1": [["O", -1.1, 1.47, 1.34], ["O", 1.48, 1.32, -1.1], ["O", 1.35, -1.12, 1.46], ["O", -1.52, -1.39, 1.03], ["O", -1.38, 1.03, -1.54], ["O", 1.07, -1.64, -1.35], ["Sc", -2.12, -0.02, 2.4], ["Sc", -2.46, 2.06, -0.05], ["Sc", -0.02, 2.41, -2.13], ["Sc", -0.04, -2.48, 2.08], ["Sc", 2.12, 0.05, -2.5], ["Sc", 2.5, -2.19, 0.09], ["Sc", -0.05, 2.41, 2.77], ["Sc", 2.43, 2.77, -0.05], ["Sc", 2.77, -0.06, 2.43], ["Sc", -2.83, -0.01, -2.47]], "-2": [["O", 1.36, -1.08, 1.5], ["O", -1.08, 1.5, 1.36], ["O", 1.5, 1.35, -1.08], ["O", -1.52, -1.37, 1.06], ["O", -1.37, 1.07, -1.52], ["O", 1.07, -1.52, -1.38], ["Sc", -2.11, 0.01, 2.42], ["Sc", 0.01, 2.43, -2.11], ["Sc", -0.02, -2.44, 2.09], ["Sc", -2.44, 2.1, -0.02], ["Sc", 2.43, -2.11, 0.0], ["Sc", 2.1, -0.02, -2.44], ["Sc", 2.79, -0.04, 2.43], ["Sc", -0.04, 2.44, 2.79], ["Sc", 2.44, 2.79, -0.04], ["Sc", -2.45, -2.81, 0.02]]}}}, "notes": {"on all the methods": ["Charges from +4 to −2 were calculated, in a supercell of 80 atoms whose images lie 9.8 Å apart. There, at one mean-value k-point, away from Γ, VASP relaxed 148 defect structures with PBEsol, and then, with r²SCAN, the best at each charge that the defect held. A relaxation stops, often at its first step in the second functional, once it is predicted to gain under 4 meV more in the first or 8 meV in the second (16 after its first step), and that gain is counted. One that runs out of steps may have up to 50 meV left. The size correction (after Kumagai and Oba) uses a static permittivity of 15.6. Of the structures in PBEsol, 52 began from random distortions on the reported site, at charges of +3, +2, +1, 0 and −2, and one of these came to no usable end. Where PBEsol left other forms near the best there, the lowest few were relaxed in r²SCAN too. Next, six in PBEsol began from the best structure of a nearby charge. Last, at +1 and 0, 20 in PBEsol began with two of the host's O atoms joined, which led to a lower state at a charge of +2, +1 and 0. That stage, with its finds carried to nearby charges, lowered the first supercell's own state by 1.00 eV at +2, 0.25 eV at +1 and 0.74 eV at 0. Each of two sites of Sc had its own search through the charges. The numbers here are for the site Sc1, on which the defect costs least in PBEsol at a charge of −2.", "The levels on the other site are only for information, and are from r²SCAN's energies in the first supercell, counted from HSE06's valence-band top. On Sc2 it costs 0.11 eV more in mid-gap, and has (0/−1) unsettled at 0.79 eV; (−1/−2) at 1.39 eV.", "Only the nearest neighbours are listed, so longer bonds may be left out.", "An element's sites are numbered in the order in which the structure lists them.", "Every value leaves out spin–orbit coupling, which in r²SCAN hardly changes the host's gap.", "The host was relaxed with its symmetry kept. On a coarser k-mesh that both codes took, VASP's gap with the supercell's PAW files differs from our DFT code's in HSE06 by −0.010 eV (−0.2%), and in DD-RSH-CAM by +0.015 eV (+0.2%).", "DD-RSH-CAM's share of exact exchange comes from the electronic permittivity in r²SCAN, and wasn't made self-consistent. Fitted to the screening in the random-phase approximation on r²SCAN's bands, its inverse range is 1.45 Å⁻¹.", "The search can still miss a lower structure. In 91 settled defects of a random sample, twelve further random starting structures at each charge that they held lowered the least energy at some Fermi level by over 0.1 eV in 11, in r²SCAN's first supercell. The median of those falls was 0.4 eV (17% of the gap), and the largest 1.9 eV. Counting unstable charges too, 27 of 424 states fell by over 0.1 eV. This record's values include no such further random structures.", "At a charge of +1, the search's last stage replaced its earlier state, for a gain of under 0.5 eV. That earlier state could still be the lower in a larger supercell or a hybrid.", "To scale any error here, 0.1 eV is 1.8% of this crystal's gap in HSE06. The tests and other runs of ours that the methods' notes cite mostly used earlier builds of the programs."], "on r²SCAN": ["Aligned by the mean electrostatic potential, HSE06's valence-band top lies 0.68 eV below r²SCAN's, and its conduction-band bottom 0.57 eV above r²SCAN's, whose gap is 4.45 eV with the supercell's settings. Unless it is said below, a deep level stays put while those edges move, so its depth changes by that edge's shift.", "With r²SCAN, VASP also relaxed the states that are stable or nearly so in a larger supercell, of 160 atoms whose images lie 13.9 Å apart, and corrected them likewise. That changed their energies by −0.02 eV at +2, −0.03 eV at +1, +0.10 eV at 0, +0.01 eV at −1 with the hole trapped and +0.02 eV at −2. The results include those changes, while the structures and the relaxation that follows a capture are the first cell's. Any other charge takes the change of the nearest one that was repeated without a trapped carrier. Counting from the valence-band top, the first cell alone gave (+2/0) at 0.45 eV; (0/−1) unsettled at 0.81 eV; (−1/−2) at 1.27 eV.", "The level (+2/0) takes more than one electron at once, but there the charge +1 lies 0.07 eV higher, so near that a negative U isn't shown. The level (0/−1) isn't settled, since if the localised hole comes out too deep, it comes out too near the valence band. The crossing (0/−2) doesn't depend on that, and lies 1.00 eV above the valence-band top. At the level (−1/−2) the hole is localised on a single O (one with 1 Na and 3 Sc neighbours). Its energy is taken from the orbital that it empties, in the distorted cell with that orbital filled, since r²SCAN would spread it out, and moves with the valence-band top from r²SCAN to HSE06.", "At a charge of −2, it has 6 O at 2.30 Å, where Sc had 6 O at 2.12 Å. At a charge of 0, it has 6 O at 2.28 to 2.43 Å, where Sc had 6 O at 2.12 Å, and 2 O atoms have moved 0.7 to 0.8 Å off their sites, and two O have formed a bond of 1.51 Å. At a charge of +2, with two unpaired electrons and 72% of the atoms' spin on three O, it has 6 O at 2.13 to 2.59 Å, where Sc had 6 O at 2.12 Å, and lies 0.7 Å off the site, and one O atom has moved 1.3 Å off its site, and two O have formed a bond of 1.35 Å. At a charge of −1 the defect has the localised hole. 66% of its orbital is on one O, with 10% on another O nearby. The first O's 3 bonds to Sc, of 2.01 to 2.11 Å, lengthen by between 0.08 and 0.19 Å, and its bond to Na, of 2.31 Å, lengthens by 0.06 Å.", "At a charge of −1 the defect can capture an electron from the conduction-band bottom, which frees 4.41 eV. The atoms then move, by 1.7 amu^½ Å in mass-weighted distance, and give 1.14 eV to phonons, so the emission peaks at 3.28 eV. Of that relaxation, 0.33 eV is the correction for the cell's size, mostly for the ions' polarisation beyond it. The motion and its forces are only those within the cell. By the forces that set off that motion, the phonons' mean energy is 60 meV, and so the Huang–Rhys factor is 19. That makes the band 0.61 eV wide at half its height in the cold, and 0.68 eV at 300 K. The two states' parabolas cross 2.4 eV up, which is the classical barrier to capture without light. Any error in HSE06's gap passes into these energies. Stiff modes rule the phonons' mean energy, so the Huang–Rhys factor is a lower bound. In our tests of an earlier version of this method in GaN, emission peaks were 0.15 to 0.9 eV too low, or 4 to 26% of its gap.", "By this method a hole also traps itself in the perfect crystal, by 0.43 eV, so no more than the rest of its depth binds it to the defect.", "These numbers aren't settled, and are only for information. Counted from the valence-band top, the runs put the level (0/−1) at 0.73 eV.", "O₂ is taken as no richer than at 1000 K and 1 bar, and all else is at 0 K. With the Fermi level less than 2.69 eV below the conduction-band bottom its energy is below zero, so it would form until it had pushed the Fermi level back.", "The level (+2/0) lies inside r²SCAN's own valence band, and would leave the gap if it moved with that edge to HSE06's. By this method, the last hole at a charge of +2 is bound hardly more deeply, if at all, than one that traps itself in the perfect crystal, which gains 0.43 eV with its self-interaction avoided. So it may belong or pass to the host, and that charge may not be stable. The charge −1 is stable by only 0.28 eV, which is within this method's error, so it may not be stable at all. HSE06 often makes so wide a gap too narrow, by a few tenths of an eV or, in the widest, by over 2 eV, so levels may lie further from one edge or both than is given, and one just inside the true gap may be missed. The edges' error also passes into the formation energies of charged states, and of those with a shallow or localised carrier.", "The chemical potentials rest on energies at 0 K in r²SCAN, by our DFT code, of the elements, the host and any competing phases, each relaxed within its symmetry and searched for lower magnetic states in small cells. Those phases were picked from lists of known and predicted crystals by earlier calculations and learned potentials' estimates, so one may have been missed. Unmeasured cells that seem to be only the host with a little of the guest weren't counted.", "Between the charges +2 and 0 this Na's Bader charge changes by only 0.01 e, so the carriers that make that difference probably lie mostly on the host's atoms.", "Between the charges 0 and −2 this Na's Bader charge changes by only 0.01 e, so the carriers that make that difference probably lie mostly on the host's atoms.", "This Na has no valence electron left to give once the defect's charge is −2, so at 0 the further holes are on the host's atoms."], "on HSE06": ["Our DFT code then relaxed the perfect cell and ten of the defect's structures in HSE06, on the same lattice. The perfect cell's atoms moved by up to 0.01 Å, which gained 0.01 eV, and the defect's structures were given the same moves beforehand. The valence-band top and the gap of 5.71 eV are HSE06's by our DFT code for the crystal's own cell, whose atoms were relaxed likewise, but on a k-mesh and with its symmetry kept. That widened the gap by 0.02 eV.", "At a charge of +4, some of the holes are in a bond between the host's own O atoms. In HSE06 the lowest such bond that we found in the perfect crystal, calculated likewise, has its own level (+2/0) 0.59 eV above the valence-band top. The defect's state in HSE06 lies 0.50 eV higher than it would with such holes in such bonds far away (by that bond's energy in the first supercell), so they are taken as the host's, and that method counts no charge from +4 up. Whether a charge more positive than +2 is stable isn't known.", "At each structure's end our DFT code searched for a lower electronic state, with the net spin free. The atoms were held in that search, so it can miss a state that is lower only once they have moved. For the states that count it found none more than 0.03 eV lower.", "At a charge of +4 the defect was also relaxed from the structure and spin that it has in DD-RSH-CAM, which gave no clearly lower state that it holds tightly. At a charge of +3 the defect was also relaxed from the structure and spin that it has in DD-RSH-CAM, which gave no clearly lower state that it holds tightly.", "With r²SCAN, VASP also relaxed the states that are stable or nearly so in a larger supercell, of 160 atoms whose images lie 13.9 Å apart, and corrected them likewise. That changed their energies by −0.02 eV at +2, −0.03 eV at +1, +0.10 eV at 0, +0.01 eV at −1 and +0.02 eV at −2. HSE06 wasn't run in that cell, and its energies at those charges are given the same changes. Any other charge takes the change of the nearest one that was repeated without a trapped carrier. Where its own hole is spread and not trapped, that state takes the change of the one without it.", "As the Fermi level rises through the gap, the defect's charge seems to go from +4 to +2, then +1, then 0, then −2. (+4/+2) isn't settled, and came out 0.40 eV above the valence-band top and 5.32 eV below the conduction-band bottom. It takes more than one electron at once (negative U), and there the charge +3 lies 0.68 eV higher. (+2/+1) lies 0.59 eV above the valence-band top and 5.12 eV below the conduction-band bottom. (+1/0) lies 0.61 eV above the valence-band top and 5.10 eV below the conduction-band bottom. (0/−2) lies 1.20 eV above the valence-band top and 4.51 eV below the conduction-band bottom. It takes more than one electron at once (negative U), and there the charge −1 lies 0.18 eV higher.", "Counting from the valence-band top, the study from r²SCAN's energies, in HSE06's gap of 5.69 eV on r²SCAN's structure, has (+2/0) at 0.51 eV; (0/−1) unsettled at 0.73 eV; (−1/−2) at 1.28 eV. That study's energy at a charge of −1 isn't plain r²SCAN's, whose self-interaction tends to spread a carrier. The trapped hole's energy is taken from its orbital, as calculated in the same structure without that carrier.", "At a charge of −2, it has 6 O at 2.31 Å, where Sc had 6 O at 2.12 Å. At a charge of 0, it has 6 O at 2.30 to 2.45 Å, where Sc had 6 O at 2.12 Å, and 2 O atoms have moved 0.7 to 0.8 Å off their sites, and two O have formed a bond of 1.48 Å. At a charge of +1, with one unpaired electron and 91% of the atoms' spin on two O, it has 6 O at 2.14 to 2.54 Å, where Sc had 6 O at 2.12 Å, and lies 0.6 Å off the site, and one O atom has moved 1.4 Å off its site, and two O have formed a bond of 1.31 Å. At a charge of +2, with two unpaired electrons and 83% of the atoms' spin on three O, it has 5 O at 2.14 to 2.41 Å, where Sc had 6 O at 2.12 Å (of which 1 O is now 2.65 Å away), and lies 0.7 Å off the site, and one O atom has moved 1.3 Å off its site, and two O have formed a bond of 1.31 Å. At a charge of +4, it has 5 O at 2.10 to 2.48 Å, where Sc had 6 O at 2.12 Å (of which 1 O is now 2.60 Å away), and lies 0.9 Å off the site, and one O atom has moved 1.5 Å off its site, and two O have formed a bond of 1.41 Å.", "The defect's own relaxation in HSE06 gained 3.82 eV at +4, 0.71 eV at +3, 0.09 eV at +2, 0.08 eV at +1, 0.04 eV at 0, 0.02 eV at −1 and 0.01 eV at −2. With self-interaction taken out, the study in r²SCAN traps a hole 1.28 eV from the valence-band top, at a charge of −1. Methods can differ by half an eV or more on such a carrier, even on one structure.", "The following capture's numbers are only for information, and aren't settled, since one of its two states isn't counted as stable. At a charge of 0 the defect can capture an electron from the conduction-band bottom, which frees 4.33 eV. Of that relaxation, 0.30 eV is the correction for the cell's size, mostly for the ions' polarisation beyond it. The motion and its forces are only those within the cell. By the forces that set off that motion, the phonons' mean energy is 59 meV, and so the Huang–Rhys factor is 70. That makes the band 1.16 eV wide at half its height in the cold, and 1.28 eV at 300 K. The two states' parabolas cross 0.00 eV up, which is the classical barrier to capture without light. Any error in HSE06's gap passes into these energies. This capture is at the level (0/−1), 1.39 eV above the valence-band top and 4.33 eV below the conduction-band bottom. That isn't among the levels above, since the state at a charge of −1 misses being stable by 0.18 eV where it comes nearest. In that state, with one unpaired electron and 73% of the atoms' spin on one O, it has 6 O at 2.28 to 2.41 Å, where Sc had 6 O at 2.12 Å.", "The charge +1 is stable by only 0.01 eV, which is within this method's error, so it may not be stable at all. In the study in r²SCAN, the last hole at a charge of +1 is bound hardly more deeply, if at all, than one that traps itself in the perfect crystal, which gains 0.43 eV with its self-interaction avoided. So it may belong or pass to the host, and that charge may not be stable. HSE06 often makes so wide a gap too narrow, by a few tenths of an eV or, in the widest, by over 2 eV, so levels may lie further from one edge or both than is given, and one just inside the true gap may be missed.", "The search can miss holes that are trapped on separate anions, and the hybrid was given a further start for them only where its notes say so, on one choice of atoms. So a state with several holes may lie lower than any here, by some tenths of an eV or more, which would move or add levels on the valence band's side.", "This Na has no valence electron left to give once the defect's charge is −2, so at 0 and +4 the further holes are on the host's atoms."], "on DD-RSH-CAM": ["Our DFT code then relaxed the perfect cell and nine of the defect's structures in DD-RSH-CAM, on the same lattice. The perfect cell's atoms moved by up to 0.01 Å, which gained 0.05 eV, and the defect's structures were given the same moves beforehand. The valence-band top and the gap of 7.28 eV are DD-RSH-CAM's by our DFT code for the crystal's own cell, whose atoms were relaxed likewise, but on a k-mesh and with its symmetry kept. That widened the gap by 0.05 eV. DD-RSH-CAM's share of exact exchange falls from 100% at short range to 24% at long range, which is the inverse of the crystal's electronic permittivity, and is half way between at 0.3 Å.", "At a charge of +4, some of the holes are in a bond between the host's own O atoms. In DD-RSH-CAM the lowest such bond that we found in the perfect crystal, calculated likewise, has its own level (+2/0) 1.42 eV above the valence-band top. The defect's state in DD-RSH-CAM lies 0.74 eV higher than it would with such holes in such bonds far away (by that bond's energy in the first supercell), so they are taken as the host's, and that method counts no charge from +4 up. Whether a charge more positive than +2 is stable isn't known.", "At each structure's end our DFT code searched for a lower electronic state, with the net spin free. The atoms were held in that search, so it can miss a state that is lower only once they have moved. For the states that count it found none more than 0.03 eV lower.", "At a charge of +4 the defect was also relaxed from the structure and spin that it has in HSE06, which gave no clearly lower state that it holds tightly.", "With r²SCAN, VASP also relaxed the states that are stable or nearly so in a larger supercell, of 160 atoms whose images lie 13.9 Å apart, and corrected them likewise. That changed their energies by −0.02 eV at +2, −0.03 eV at +1, +0.10 eV at 0, +0.01 eV at −1 and +0.02 eV at −2. DD-RSH-CAM wasn't run in that cell, and its energies at those charges are given the same changes. Any other charge takes the change of the nearest one that was repeated without a trapped carrier. Where its own hole is spread and not trapped, that state takes the change of the one without it.", "As the Fermi level rises through the gap, the defect's charge seems to go from +4 to +2, then 0, then −1, then −2. (+4/+2) isn't settled, and came out 1.08 eV above the valence-band top and 6.19 eV below the conduction-band bottom. It takes more than one electron at once (negative U), and there the charge +3 lies 0.49 eV higher. (+2/0) lies 1.63 eV above the valence-band top and 5.65 eV below the conduction-band bottom. It takes more than one electron at once, but there the charge +1 lies 0.05 eV higher, so near that a negative U isn't shown. (0/−1) lies 2.05 eV above the valence-band top and 5.22 eV below the conduction-band bottom. (−1/−2) lies 2.12 eV above the valence-band top and 5.16 eV below the conduction-band bottom.", "Counting from the valence-band top, the study from r²SCAN's energies, in HSE06's gap of 5.7 eV, has (+2/0) at 0.51 eV; (0/−1) unsettled at 0.73 eV; (−1/−2) at 1.28 eV. That puts (+2/0) 5.18 eV and (−1/−2) 4.41 eV below HSE06's conduction-band bottom. That study's energy at a charge of −1 isn't plain r²SCAN's, whose self-interaction tends to spread a carrier. The trapped hole's energy is taken from its orbital, as calculated in the same structure without that carrier.", "At a charge of −2, it has 6 O at 2.33 Å, where Sc had 6 O at 2.12 Å. At a charge of −1, with one unpaired electron and 82% of the atoms' spin on one O, it has 6 O at 2.27 to 2.43 Å, where Sc had 6 O at 2.12 Å. At a charge of 0, it has 6 O at 2.30 to 2.47 Å, where Sc had 6 O at 2.12 Å, and 2 O atoms have moved 0.7 to 0.8 Å off their sites, and two O have formed a bond of 1.45 Å. At a charge of +2, with two unpaired electrons and 90% of the atoms' spin on three O, it has 5 O at 2.14 to 2.41 Å, where Sc had 6 O at 2.12 Å (of which 1 O is now 2.68 Å away), and lies 0.7 Å off the site, and one O atom has moved 1.4 Å off its site, and two O have formed a bond of 1.29 Å. At a charge of +4, it has 6 O at 2.10 to 2.54 Å, where Sc had 6 O at 2.12 Å, and lies 0.8 Å off the site, and one O atom has moved 1.4 Å off its site, and two O have formed a bond of 1.41 Å.", "The defect's own relaxation in DD-RSH-CAM gained 5.85 eV at +4, 1.20 eV at +3, 0.23 eV at +2, 0.17 eV at +1, 0.10 eV at 0, 0.06 eV at −1 and 0.02 eV at −2. With self-interaction taken out, the study in r²SCAN traps a hole 1.28 eV from the valence-band top, at a charge of −1. Methods can differ by half an eV or more on such a carrier, even on one structure.", "At a charge of −1 the defect can capture an electron from the conduction-band bottom, which frees 5.16 eV. The atoms then move, by 2.1 amu^½ Å in mass-weighted distance, and give 1.51 eV to phonons, so the emission peaks at 3.65 eV. Of that relaxation, 0.34 eV is the correction for the cell's size, mostly for the ions' polarisation beyond it. The motion and its forces are only those within the cell. By the forces that set off that motion, the phonons' mean energy is 59 meV, and so the Huang–Rhys factor is 26. That makes the band 0.70 eV wide at half its height in the cold, and 0.78 eV at 300 K. The two states' parabolas cross 2.2 eV up, which is the classical barrier to capture without light. Any error in DD-RSH-CAM's gap passes into these energies. Stiff modes rule the phonons' mean energy, so the Huang–Rhys factor is a lower bound. This hybrid's light, as it's calculated here, wasn't checked against measurement.", "The charge −1 is stable by only 0.04 eV, which is within this method's error, so it may not be stable at all. In the study in r²SCAN, the last hole at a charge of +2 is bound hardly more deeply, if at all, than one that traps itself in the perfect crystal, which gains 0.43 eV with its self-interaction avoided. So it may belong or pass to the host, and that charge may not be stable. In our tests on oxides of Zn, Cd or main-group metals, DD-RSH-CAM's gap was usually wider than the measured one, in nine of them by 0.7 eV on average. So this gap may be too wide, and levels may lie nearer one edge or both than is given.", "The search can miss holes that are trapped on separate anions, and the hybrid was given a further start for them only where its notes say so, on one choice of atoms. So a state with several holes may lie lower than any here, by some tenths of an eV or more, which would move or add levels on the valence band's side.", "This Na has no valence electron left to give once the defect's charge is −2, so at 0 and +4 the further holes are on the host's atoms."]}, "run_times": ["HSE06 single point, with a search for lower states, in our DFT code, 2 runs (80 atoms): 394 to 534 s each on 8 vCPUs (AMD EPYC).", "HSE06 relaxation, with a search for lower states, in our DFT code, 12 runs (80 atoms): 614 to 10,749 s each on 8 vCPUs (AMD EPYC, Intel Xeon).", "HSE06 band edges of the host in our DFT code (40 atoms): 44 s on 16 vCPUs (AMD EPYC).", "HSE06 relaxation of the host's own cell in our DFT code (40 atoms): 368 s on 8 vCPUs (Intel Xeon).", "HSE06 band edges of the host in our DFT code (40 atoms): 79 s on 8 vCPUs (AMD EPYC).", "DD-RSH-CAM single point, with a search for lower states, in our DFT code, 2 runs (80 atoms): 326 to 882 s each on 8 vCPUs (Intel Xeon).", "DD-RSH-CAM relaxation, with a search for lower states, in our DFT code, 10 runs (80 atoms): 429 to 6,195 s each on 8 vCPUs (AMD EPYC, Intel Xeon).", "DD-RSH-CAM band edges of the host in our DFT code, 2 runs (40 atoms): 67 to 193 s each on 16 vCPUs (AMD EPYC, Intel Xeon).", "DD-RSH-CAM relaxation of the host's own cell in our DFT code (40 atoms): 847 s on 8 vCPUs (Intel Xeon).", "HSE06 single point of a reference in our DFT code, 2 runs (1 to 2 atoms): 18 to 34 s each on 8 vCPUs (AMD EPYC).", "r²SCAN single point, with a search for lower states, in our DFT code, 5 runs (80 atoms): 64 to 114 s each on 8 vCPUs (AMD EPYC, Intel Xeon).", "r²SCAN single point of a reference in our DFT code, 2 runs (1 to 2 atoms): 4 to 11 s each on 8 vCPUs (AMD EPYC)."]}